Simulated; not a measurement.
{"formula": "La2Cu3GaAl4", "space_group": "P-4m2", "property": "plasma frequency and Fermi velocity", "method": {"name": "r²SCAN", "program": "The DFT code and BoltzTraP2 26.3.1", "known_error": "In our tests on 28 metals, its plasma frequencies missed the measured ones by 13% in the median and were mostly too high, most of all in the magnets Fe and FeSn, at 1.7 and 2.6 times the measured."}, "notes": ["BoltzTraP2 interpolated the bands from 276 irreducible k-points. The sums over the Fermi surface are at 300 K, without spin–orbit coupling. The plasma frequency is Drude's, unscreened. All electrons are taken to have one mean free path λ, which isn't calculated. Correlations that make electrons heavier are left out."], "structure": {"cell": {"a": 4.278, "c": 10.39}, "sites": [["La", "2g", 0, 0.5, 0.2506], ["Cu", "1a", 0, 0, 0], ["Cu", "2g", 0, 0.5, 0.6265], ["Ga", "1b", 0.5, 0.5, 0], ["Al", "1c", 0.5, 0.5, 0.5], ["Al", "1d", 0, 0, 0.5], ["Al", "2g", 0, 0.5, 0.8633]], "relaxed_in": "r²SCAN", "starting_structure": "a calculated one from the Alexandria database"}, "values": {"plasma_frequency_eV": 4.66, "rms_fermi_velocity_1e5_m_per_s": 6.21, "resistivity_times_mean_free_path_1e-16_ohm_m2": 14.6, "lowest_plasma_frequency_eV": 3.66, "highest_plasma_frequency_eV": 5.09, "resistivity_times_mean_free_path_along_best_axis_1e-16_ohm_m2": 12.2, "resistivity_times_mean_free_path_along_worst_axis_1e-16_ohm_m2": 24.2}, "ground_state": {"method": "r²SCAN", "program": "dft", "energy_above_hull_meV_per_atom": 45, "magnetic_order": "none"}, "notes_on_the_results": {"notes": ["The plasma frequency is 5.09 eV in the ab plane and 3.66 along c, with a root mean square of 4.66. On their own k-mesh, these sums have 0.41 states per eV and atom at the Fermi level.", "The resistivity times λ is 12.2 × 10⁻¹⁶ Ω m² in the ab plane and 24.2 along c, with a harmonic mean of 14.6."]}, "run_times": {"this_property": ["r²SCAN single point with band energies (10 atoms, 256 k-points, bands at 50 k-points): 42 s on 4 vCPUs (AMD EPYC).", "r²SCAN single point with band energies, 4 runs (10 atoms, 256 k-points): from 14 s (bands at 126 k-points) to 23 s (bands at 320 k-points) on 16 vCPUs, summing to 73 s.", "BoltzTraP2, band interpolation and Boltzmann transport, 3 runs (10 atoms, 5 bands): from 6 s (276 irreducible k-points) to 8 s (126 irreducible k-points) on 4 vCPUs (AMD EPYC), summing to 21 s.", "Together these used 24 vCPU-minutes."]}}